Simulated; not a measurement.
{"formula": "Rb2UBr5F", "space_group": "Cm", "property": "orbital make-up of the electronic states", "method": {"name": "r²SCAN+U (U = 1 eV on uranium), with Löwdin's projections of the states", "program": "dft", "known_error": "We haven't tested it with a U on an f shell, and without a U another choice of orbitals often changes a share by 10 to 60% of itself, and typically moves a centre by 0.1 eV, or by 0.3 for an early metal's d and 0.7 for a metal's p."}, "notes": ["The DFT code projects the states on free atoms' orbitals, made orthogonal by Löwdin's method, and our own script averages over energy, so counts and shares are approximate.", "A shell's centre is the mean energy of the middle 80% of its filled states, over all its element's atoms, and its marks are the means around their 10% and 90% points. Its count includes its share of the bonds, so a formally empty shell has one too.", "What a shell has below the lowest energy that is counted, as in the 2s bands of N, O and F, is left out, so its count can be short.", "Energies are from the valence-band top, and states are counted down to −12 eV, or −17 for Rb 4p. A shell may have gaps between its marks, so its centre is a mean and needn't be a level. Weight in a distant band can pull a mark far out, and the centre too.", "The U lowers the filled states of the shell that it acts on and raises the empty ones, so these figures depend on its size.", "In reality the 5f states of U are much changed by spin–orbit coupling and by correlation, which are left out, so their figures are only a rough guide.", "The shares of the highest filled and the lowest empty state are means over any states that are degenerate with them. Those within 0.3 eV can differ, since a flatter band nearby can outweigh that state.", "The rest of the states lies in shells that aren't named, such as most elements' outer s, or in no orbital, as between the atoms. Most metals' empty p shells aren't projected on, so their neighbours' counts and shares take in part of that weight.", "The d shell of U is wide enough to take in part of the neighbours' states, so its weight in the filled states can be too high.", "These states are calculated without spin–orbit coupling, which would split Br 4p and Rb 4p.", "The remaining notes are on the crystal's structure and ground state.", "The ground state's moments on uranium are the spins alone, without the orbital moments that spin–orbit coupling brings. The real moments on uranium, and their order, may be quite different, or they may vanish.", "In our tests on UO₂, CeO₂ and CeF₃, the gap in r²SCAN+U was about 1 to 3 eV too narrow (against the measured gaps in Chen and Kaltsoyannis, J. Phys. Chem. C 126, 11426, 2022; Lukens et al., Chemical Science, 2023; and Itoh et al., Journal of Luminescence, 2009).", "With spin–orbit coupling a gap in r²SCAN+U is usually too narrow, so it needn't be nearer the real one than the gap without.", "r²SCAN+U can choose the wrong magnetic order, or give one to a crystal that really has none."], "caution": "The crystal's structure or ground state is in some doubt; see the notes after the results.", "values": {"filled_shells": {"Rb 4p": {"electrons_per_atom": 6.0, "centre_eV": -10.29, "lower_mark_eV": -10.3, "upper_mark_eV": -10.2}, "U 6d": {"electrons_per_atom": 1.7, "centre_eV": -3.06, "lower_mark_eV": -5.1, "upper_mark_eV": -2.0}, "U 5f": {"electrons_per_atom": 2.8, "centre_eV": -0.77, "lower_mark_eV": -2.8, "upper_mark_eV": -0.1}, "Br 4p": {"electrons_per_atom": 5.4, "centre_eV": -2.01, "lower_mark_eV": -2.9, "upper_mark_eV": -1.3}, "F 2p": {"electrons_per_atom": 5.4, "centre_eV": -5.07, "lower_mark_eV": -5.3, "upper_mark_eV": -4.6}}, "shares_within_0.3_eV_of_the_valence_band_top_percent": {"U 5f": 82, "Br 4p": 17, "the rest": 1}, "shares_within_0.3_eV_of_the_conduction_band_bottom_percent": {"U 5f": 87, "Br 4p": 8, "F 2p": 2, "U 6d": 1, "the rest": 2}, "shares_of_the_highest_filled_state_percent": {"U 5f": 74, "Br 4p": 25}, "shares_of_the_lowest_empty_state_percent": {"U 5f": 83, "Br 4p": 10, "F 2p": 4, "U 6d": 1, "the rest": 3}, "other_spins_edge_below_the_valence_band_top_eV": 1.06, "other_spins_edge_above_the_conduction_band_bottom_eV": 0.86, "top_and_bottom_have_opposite_spins": false}, "structure": {"cell": {"a": 12.951, "b": 7.946, "c": 7.941, "beta": 127.12}, "sites": [["Rb", "2a", 0, 0, 0], ["Rb", "2a", 0.4955, 0, 0.534], ["U", "2a", 0.2466, 0, 0.7934], ["Br", "2a", 0.5089, 0, 0.981], ["Br", "4b", 0.2114, 0.2464, 0.5073], ["Br", "4b", 0.2909, 0.2514, 0.0807], ["F", "2a", 0.0557, 0, 0.688]], "relaxed_in": "r²SCAN+U (U = 1 eV on uranium)", "starting_structure": "a calculated one from the Alexandria database"}, "ground_state": {"method": "r²SCAN+U", "program": "dft", "energy_above_hull_meV_per_atom": 30, "magnetic_order": "ferromagnetic", "kind_of_order_is_decided_in_this_method": false}, "notes_on_the_results": {"notes": ["The highest energy at which Rb 4p holds most of the states is −10.23 eV, and the next band begins 4.90 eV above that.", "The remaining notes are on the crystal's structure and ground state.", "The crystal's relaxation moved far from the starting structure.", "The crystal's relaxation began in space group I4mm with 9 atoms in the primitive cell, and didn't keep that symmetry.", "The magnetic order is undecided, since the lowest states are too close to rank with confidence. The spins lie 7.6 Å or more apart and hardly couple, so they would be paramagnetic at all but the lowest temperatures.", "The gap depends on the order: in r²SCAN+U and on the same k-points, another state, with opposed spins and no net moment, has a gap that is 0.06 eV wider.", "The electrons with a U may settle in several states, and this is the lowest that a search found in this cell. An order of f orbitals can distort a crystal far more here than it really does."]}, "run_times": {"this_property": ["r²SCAN+U single point with density of states (9 atoms, 5×5×5 k-mesh, 10×10×10 k-mesh for the density of states, spin-polarised): 3.2 min on 16 vCPUs (Intel Xeon)."]}}